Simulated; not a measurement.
{"formula": "Hg2USe2", "space_group": "C2/m", "property": "plasma frequency and Fermi velocity", "method": {"name": "r²SCAN+rVV10", "program": "The DFT code and BoltzTraP2 26.3.1", "known_error": "In our tests on 28 metals, its plasma frequencies missed the measured ones by 13% in the median and were mostly too high, most of all in the magnets Fe and FeSn, at 1.7 and 2.6 times the measured."}, "notes": ["BoltzTraP2 interpolated the bands from 424 irreducible k-points. The sums over the Fermi surface are at 300 K, without spin–orbit coupling. The plasma frequency is Drude's, unscreened. All electrons are taken to have one mean free path λ, which isn't calculated. Correlations that make electrons heavier are left out.", "In reality an actinide's 5f bands are much changed by spin–orbit coupling and by correlation, which are left out, so these figures are only a rough guide wherever those bands reach the Fermi level.", "These are the figures of the magnetic order that is given, and can change much with that order.", "The remaining notes are on the crystal's structure and ground state.", "A partly filled 5f shell has several states in r²SCAN, and a calculation can end in one that is up to 0.1 eV per atom above the lowest, with another gap and another ranking of the magnetic orders. In our tests, r²SCAN's volumes for metals with moments on uranium ran from 4% too small to 7% too large.", "DFT can miss strong correlation in the 5f bands of uranium, so the real states at the Fermi level may be quite different.", "r²SCAN+rVV10 can give a metal moments that are too large, or that the real one lacks, and can choose the wrong order."], "caution": "The crystal's structure or ground state is in some doubt; see the notes after the results.", "structure": {"cell": {"a": 7.5, "b": 4.28, "c": 9.159, "beta": 106.05}, "sites": [["Hg", "4i", 0.1377, 0, 0.4176], ["U", "2a", 0, 0, 0], ["Se", "4i", 0.3899, 0, 0.1687]], "relaxed_in": "r²SCAN+rVV10", "starting_structure": "a calculated one from the Alexandria database"}, "values": {"plasma_frequency_eV": 2.34, "rms_fermi_velocity_1e5_m_per_s": 3.81, "resistivity_times_mean_free_path_1e-16_ohm_m2": 36.3, "lowest_plasma_frequency_eV": 1.5, "highest_plasma_frequency_eV": 2.92, "resistivity_times_mean_free_path_along_best_axis_1e-16_ohm_m2": 22.8, "resistivity_times_mean_free_path_along_worst_axis_1e-16_ohm_m2": 88.8, "spin_polarisation_of_current_percent": 25}, "ground_state": {"method": "r²SCAN+rVV10", "program": "dft", "energy_above_hull_meV_per_atom": 95, "magnetic_order": "ferromagnetic", "kind_of_order_is_decided_in_this_method": false}, "notes_on_the_results": {"notes": ["The plasma frequency is 2.92 eV along b, 2.37 along a and 1.50 normal to the ab plane, with a root mean square of 2.34.", "The resistivity times λ is 22.8 × 10⁻¹⁶ Ω m² along b, 36.3 at 4° from a and 88.8 at 4° from the normal to the ab plane, with a harmonic mean of 36.3.", "The mean plasma frequency is 1.85 eV for the majority spin and 1.43 eV for the minority spin, which add in squares. In these sums the two spins have 0.34 and 0.06 states per eV and atom, with root-mean-square velocities of 3.27 and 5.91 × 10⁵ m/s. With one relaxation time, the current's spin polarisation is 25%, in favour of the majority spin.", "The remaining notes are on the crystal's structure and ground state.", "The crystal's relaxation moved far from the starting structure.", "The crystal's structure is within 0.1 Å of space group R-3m.", "The crystal's strongest bonds, judged by their lengths, formed layers before its relaxation, and now form a three-dimensional network.", "The ground state's moments on uranium are the spins alone, without the orbital moments that spin–orbit coupling brings. The real moments on uranium, and their order, may be quite different, and in many such metals they vanish.", "The magnetic order is undecided, since the lowest states are too close to rank with confidence."]}, "run_times": {"this_property": ["r²SCAN+rVV10 single point with band energies, 3 runs (5 atoms, 784 k-points, spin-polarised): from 2.0 min (bands at 320 k-points) to 3.5 min (bands at 424 k-points) on 16 vCPUs (Intel Xeon), summing to 7.8 min.", "BoltzTraP2, band interpolation and Boltzmann transport, 2 runs (5 atoms, 5 bands): 3 s (148 irreducible k-points) and 3 s (424 irreducible k-points) on 4 vCPUs (Intel Xeon).", "Together these used 2.1 vCPU-hours."]}}